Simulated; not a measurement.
{"formula": "BPSe4", "space_group": "I222", "property": "refractive index and optical absorption", "method": {"name": "r²SCAN+rVV10 by independent particles, moved to HSE06's gap, without excitons, local fields, phonons or spin–orbit coupling", "program": "dft", "known_error": "In our tests on 54 crystals with direct gaps over 1.2 eV, it missed the refractive index measured below the gap by 3% on average, while Abbe numbers were about a quarter too high, and absorption near the edge was often only half the measured."}, "notes": ["Local fields would lower the index and the absorption most for light polarised perpendicular to its chains.", "The onsets share the error of HSE06's gap. In our tests on 150 semiconductors to which it gave 1 to 4 eV, HSE06 missed the measured gap by 0.3 eV on average, and was up to about 1 eV too narrow in ionic ones.", "Coordinates of k are in the reciprocal axes of the conventional cell.", "The remaining notes are on the crystal's structure and ground state.", "The gap in r²SCAN+rVV10 is typically 20 to 30% too narrow, by our tests."], "caution": "Some of these results are doubtful; see the notes after them.", "structure": {"cell": {"a": 5.628, "b": 6.115, "c": 8.732}, "sites": [["B", "2a", 0, 0, 0], ["P", "2b", 0.5, 0, 0], ["Se", "8k", 0.2314, 0.1993, 0.1213]], "relaxed_in": "r²SCAN+rVV10", "starting_structure": "a calculated one from the Alexandria database"}, "values": {"refractive_index_at_long_wavelengths": 2.45, "electronic_permittivity": 5.98, "refractive_index_at_589_nm": 2.63, "refractive_index_at_589_nm_by_polarisation": {"along a": 2.99, "along b": 2.42, "along c": 2.44}, "birefringence_at_long_wavelengths": 0.483, "birefringence_at_589_nm": 0.569, "abbe_number": null, "onset_of_direct_absorption_at_1_per_μm_eV": 2.58, "onset_above_band_gap_eV": 0.77, "onset_of_direct_absorption_at_10_per_μm_eV": 3.1, "direct_absorption_at_589_nm_per_μm": 0.065, "efficiency_of_an_ideal_solar_cell_0.5_μm_thick_by_direct_absorption_percent": 9.4}, "ground_state": {"method": "r²SCAN+rVV10", "program": "dft", "energy_above_hull_meV_per_atom": 65, "magnetic_order": "none"}, "notes_on_the_results": {"notes": ["Every transition is moved up by 0.69 eV, which makes the least direct gap 1.88 eV, as in HSE06. The band gap in HSE06 is 1.81 eV, and without phonons nothing is absorbed between the two.", "The transition across r²SCAN+rVV10's least direct gap, at the zone-boundary point k = (0, 0, 1), is forbidden or nearly so: its Kane energy 2|p|²/m is under 0.01 eV. The first transition at that point whose mean Kane energy is 1 eV or more lies 2.38 eV higher.", "Direct absorption that is under 1 per μm, but can still matter in a thick piece, begins at the least direct gap of 1.88 eV.", "Some polarisation reaches 1 per μm at 2.38 eV, and at 2.68 eV all of them do, a spread of 0.30 eV. By axis, it is first reached at 2.67 eV along a, 2.68 eV along b and 2.38 eV along c.", "Up to 9 eV, the mean ε₂, smoothed by 0.1 eV, has peaks of 3.4 at 3.3 eV, 8.4 at 5.1 eV and 7.7 at 7.5 eV.", "Light of 589 nm lies above the direct gap, so the index there is the real part of a complex one, which we haven't tested and which can change fast with the wavelength. The mean index rises by 0.1900 from 656 to 486 nm, for an Abbe number of 8.6, which doesn't count, since the crystal absorbs at or near those wavelengths.", "Sunlight (AM1.5G) offers 19.4 mA/cm² above the band gap of 1.81 eV, of which a film 500 nm thick on a mirror, with no reflection at its front, absorbs 6.9 by direct transitions. With only the radiative loss of a perfect absorber with that gap, a film's efficiency would be 9.4%."]}, "run_times": {"this_property": ["HSE06 single point with band energies (6 atoms, 5×5×5 k-mesh, bands at 4 k-points): 25 s on 16 vCPUs (AMD EPYC).", "r²SCAN+rVV10 single point with independent-particle optics (6 atoms, 5×5×5 k-mesh, 64 bands, k·p interpolation between the k-points): 27 s on 4 vCPUs (AMD EPYC).", "r²SCAN+rVV10 single point with independent-particle optics (6 atoms, 5×5×5 k-mesh, 1 k-point for the optics, 10 empty bands): 21 s on 4 vCPUs (AMD EPYC).", "Together these used 9.9 vCPU-minutes."]}}